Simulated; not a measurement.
{"formula": "MnAu5Zn4", "space_group": "P4/mmm", "property": "Mössbauer parameters", "of": {"nucleus": "197Au"}, "method": {"name": "r²SCAN", "program": "dft", "known_error": "Those of linear gold(I) were 11 to 38% too small, and those of square-planar gold(III) up to 1.9 mm/s off, most of all where the measured one is near zero. These runs use the DFT code's usual PAW data, as the ground state did."}, "notes": ["The hyperfine field rests on the calculated magnetic order, leaves out its orbital and dipolar parts, which can be as large, and isn't given as a value. It has hardly been tested at this nucleus, and may be several times off.", "Spin–orbit coupling is left out, which can move the gradients at and beside Au. In our tests it moved some heavy elements' by next to nothing, and Bi's in Bi₂Se₃ by over half.", "The gradients are those of the magnetic state, whose order, uneven filling of the orbitals or slight distortion can give a site a gradient or an asymmetry that the structure's symmetry forbids.", "The line was fitted to shifts from −1.47 to +2.45 mm/s, so one outside that range may be further off.", "The remaining notes are on the crystal's structure and ground state.", "r²SCAN can give a metal moments that are too large, or that the real one lacks, and can choose the wrong order."], "caution": "Some of these results are doubtful; see the notes after them.", "structure": {"cell": {"a": 3.152, "c": 15.901}, "sites": [["Mn", "1a", 0, 0, 0], ["Au", "1d", 0.5, 0.5, 0.5], ["Au", "2h", 0.5, 0.5, 0.105], ["Au", "2h", 0.5, 0.5, 0.3023], ["Zn", "2g", 0, 0, 0.2028], ["Zn", "2g", 0, 0, 0.4009]], "relaxed_in": "r²SCAN", "starting_structure": "a calculated one from the Alexandria database"}, "values": {"sites": {"Au1": {"isomer_shift_mm_per_s": null, "quadrupole_splitting_mm_per_s": -0.01, "contact_hyperfine_field_T": null}, "Au2": {"isomer_shift_mm_per_s": null, "quadrupole_splitting_mm_per_s": -0.08, "Vzz_1e21_V_per_m2": -0.73, "asymmetry": 0, "Vzz_axis": "along c", "contact_hyperfine_field_T": null}, "Au3": {"isomer_shift_mm_per_s": null, "quadrupole_splitting_mm_per_s": -0.16, "Vzz_1e21_V_per_m2": -1.48, "asymmetry": 0, "Vzz_axis": "along c", "contact_hyperfine_field_T": null}}}, "ground_state": {"method": "r²SCAN", "program": "dft", "energy_above_hull_meV_per_atom": 11, "magnetic_order": "ferromagnetic", "kind_of_order_is_decided_in_this_method": false}, "notes_on_the_results": {"notes": ["The parameters are for atoms at rest. Velocities are for the γ ray of 77.3 keV. The splitting has the sign of eQVzz, for the ground level's tabulated quadrupole moment Q of +547 mb (Stone, IAEA, INDC(NDS)-0833, 2021). A site's number counts its element's sites in the structure's order.", "At Au1 the isomer shift comes out as +2.02 mm/s.", "At Au1, a coarser mesh of k-points changes the quadrupole splitting by 0.01 mm/s.", "So its gradient, in 10²¹ V/m², isn't given as a value: Vzz = −0.071 along c and η = 0.", "At Au1 the calculation gives a contact hyperfine field of −7.1 T, counted as positive along the crystal's net spin moment.", "At Au2 the isomer shift comes out as +2.90 mm/s.", "At Au2, a coarser mesh of k-points changes the quadrupole splitting by 0.01 mm/s.", "At Au2 the calculation gives a contact hyperfine field of −177.5 T, counted as positive along the crystal's net spin moment.", "At Au3 the isomer shift comes out as +2.00 mm/s.", "At Au3 the calculation gives a contact hyperfine field of −5.2 T, counted as positive along the crystal's net spin moment.", "By Löwdin's projections in the DFT code, Au1's d orbitals hold 9.79 electrons, and dxy + dx²−y² − (dxz + dyz)/2 − dz² is 0.00, with z along the axis of Vzz; Au2's d orbitals hold 9.75 electrons, and dxy + dx²−y² − (dxz + dyz)/2 − dz² is 0.00, with z along the axis of Vzz; Au3's d orbitals hold 9.79 electrons, and dxy + dx²−y² − (dxz + dyz)/2 − dz² is 0.00, with z along the axis of Vzz. These counts move charge from anions to cations, so they compare only between sites with like neighbours, and to about 0.03 electron. A positive imbalance makes Vzz more positive, but uneven p orbitals, which aren't counted, often outweigh it.", "The isomer shift is against a source in Pt, from the density at the nucleus by a straight line that is fitted to the measured shifts of 12 sites. It misses those by nearly a fifth of their range, so the shift isn't given as a value.", "The remaining notes are on the crystal's structure and ground state.", "The magnetic order is undecided, since the lowest states are too close to rank with confidence."]}, "run_times": {"this_property": ["r²SCAN single point with electric field gradients (10 atoms, 2,592 k-points, spin-polarised): 67 s on 16 vCPUs (Intel Xeon).", "r²SCAN single point with electric field gradients on a coarser k-mesh as a check (10 atoms, 1,176 k-points, spin-polarised): 77 s on 4 vCPUs (Intel Xeon).", "r²SCAN single point (10 atoms, 576 k-points, spin-polarised): 33 s on 16 vCPUs (AMD EPYC).", "Together these used 32 vCPU-minutes."]}}